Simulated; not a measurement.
{"formula": "FePS3", "space_group": "C2/m", "property": "effective masses", "method": {"name": "r²SCAN+rVV10 without spin–orbit coupling or phonons, as the bare bands' conductivity masses, averaged over each edge's carriers at 300 K", "program": "The DFT code and BoltzTraP2 26.3.1", "known_error": "We have no test on magnets or on bands as narrow as its electrons' and holes', whose masses depend strongly on the functional, and whose real carriers often hop as small polarons."}, "notes": ["The layers lie in the ab plane.", "A carrier's mass is the harmonic mean over directions.", "The distance to the next band is the least at one k-point, among the states within 0.1 eV of the edge.", "The moments are held in their order, which a real crystal may have lost at 300 K. Another order, even of nearly the same energy, can halve or double a heavy mass.", "Values are capped at 50 mₑ. A heavier mass is only rough, and the interpolation's noise can make it far too light.", "The remaining notes are on the crystal's structure and ground state.", "r²SCAN's large moments can open a gap in a chalcogenide or pnictide of Fe, Co or Ni that is really a metal, as FeSe is, though a real gap may also be over twice as wide.", "r²SCAN+rVV10 can choose the wrong magnetic order, or give one to a crystal that really has none."], "caution": "Some of these results are doubtful; see the notes after them.", "structure": {"cell": {"a": 5.864, "b": 10.302, "c": 6.697, "beta": 107.3}, "sites": [["Fe", "4g", 0, 0.1762, 0], ["P", "4i", 0.4467, 0, 0.829], ["S", "4i", 0.239, 0, 0.2395], ["S", "8j", 0.2476, 0.3336, 0.2481]], "relaxed_in": "r²SCAN+rVV10", "starting_structure": "a measured one from the Crystallography Open Database"}, "values": {"electron_mass_mₑ": 14, "electron_masses_by_direction_mₑ": {"along a": 4.8, "along b": "over 50", "normal to the ab plane": "over 50"}, "electron_mass_within_layers_mₑ": 9.4, "electron_density_of_states_mass_mₑ": 19, "effective_density_of_conduction_states_at_300_K_per_cm3": 2.1e+21, "distance_to_the_next_conduction_band_of_its_spin_eV": 0.13, "hole_mass_mₑ": 6.8, "hole_masses_by_direction_mₑ": {"along a": 2.5, "along b": "over 50", "normal to the ab plane": "over 50"}, "hole_mass_within_layers_mₑ": 4.7, "hole_density_of_states_mass_mₑ": 8.8, "effective_density_of_valence_states_at_300_K_per_cm3": 6.6e+20, "distance_to_the_next_valence_band_of_its_spin_eV": 0.03}, "ground_state": {"method": "r²SCAN+rVV10", "program": "dft", "energy_above_hull_meV_per_atom": 6, "magnetic_order": "antiferromagnetic"}, "notes_on_the_results": {"notes": ["Electrons: 4.79 mₑ along a, 230 along b and 650 normal to the ab plane, with a harmonic mean of 14.0. Within the layers the mass runs from 4.79 mₑ along a to 230 along b, with a harmonic mean of 9.40, or 8.75 with the heavier counted as 50. Their density-of-states mass, with all bands and valleys, is 19.1 mₑ. At the edge's own wavevector, the next band of its spin lies 0.50 eV higher. Among the states within 0.1 eV of the edge, that vertical distance falls to about 0.13 eV.", "Holes: 2.46 mₑ along a, 54 along b and 57 normal to the ab plane, with a harmonic mean of 6.78. Within the layers the mass runs from 2.46 mₑ along a to 54 along b, with a harmonic mean of 4.71, or 4.69 with the heavier counted as 50. Their density-of-states mass, with all bands and valleys, is 8.82 mₑ. At the edge's own wavevector, the next band of its spin lies 0.12 eV lower. Among the states within 0.1 eV of the edge, that vertical distance falls to about 0.03 eV.", "The gap of these bands, 0.59 eV, is well under HSE06's, 2.66, but HSE06 can overstate the gaps of such compounds, so either may be the nearer.", "The real crystal may be a metal, without these band edges.", "The magnetic cell is twice as large as the crystal's primitive cell. That folds the bands, so the next band can be the same one, brought from another wavevector."]}, "run_times": {"this_property": ["r²SCAN+rVV10 single point with band energies, 6 runs (20 atoms, 120 k-points, spin-polarised): from 19 s (bands at 44 k-points) to 57 s (bands at 320 k-points) on 16 vCPUs (AMD EPYC), summing to 3.9 min.", "BoltzTraP2, band interpolation and Boltzmann transport (20 atoms, 8 bands, 458 irreducible k-points): 5 s on 4 vCPUs (AMD EPYC).", "Together these used 62 vCPU-minutes."]}}